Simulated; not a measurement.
{"formula": "Bi2WO6", "space_group": "P4_2/mnm", "property": "lattice thermal conductivity", "of": {"temperature_K": 300}, "method": {"name": "harmonic phonons by finite displacements in r²SCAN", "program": "Our DFT code for the forces and phonopy 4.13 for the interpolation, with our own scripts for the force constants and sums", "known_error": "In our tests of r²SCAN, 11 of 136 crystals with a measured structure had an imaginary mode, and in 7 crystals whose lowest mode was at 20i to 73i cm⁻¹, VASP's lay within 9 cm⁻¹ of it."}, "notes": ["The vibrations are calculated without spin–orbit coupling, which can shift them with such heavy atoms.", "The remaining notes are on the crystal's structure and ground state.", "The gap in r²SCAN is typically 20 to 30% too narrow, by our tests.", "With spin–orbit coupling a gap in r²SCAN is usually too narrow, so it needn't be nearer the real one than the gap without."], "caution": "Some of these results are doubtful; see the notes after them.", "structure": {"cell": {"a": 5.035, "c": 10.352}, "sites": [["Bi", "4e", 0, 0, 0.3363], ["W", "2a", 0, 0, 0], ["O", "4f", 0.2751, 0.2751, 0], ["O", "8j", 0.3189, 0.3189, 0.363]], "relaxed_in": "r²SCAN", "starting_structure": "a calculated one from the Alexandria database"}, "values": {"conductivity_W_per_m_K": null}, "ground_state": {"method": "r²SCAN", "program": "our DFT code", "energy_above_hull_meV_per_atom": 128, "magnetic_order": "none"}, "notes_on_the_results": {"notes": ["No conductivity was calculated, since the Boltzmann equation needs every phonon to be real.", "There are imaginary modes at 6 of the 6 wavevectors that were calculated. The lowest calculated mode is 179i cm⁻¹ at R. It has 80% of its kinetic energy on O and 19% on Bi. O moves furthest. So the crystal would distort at 0 K, unless zero-point motion prevents it. Heat can make such a structure stable, which harmonic phonons can't show.", "The remaining notes are on the crystal's structure and ground state.", "The crystal lies 128 meV per atom above another structure of this formula, a measured one (COD 2108252) in space group Pca2_1."]}, "run_times": {"this_property": ["Our DFT code, r²SCAN single point (18 atoms, 128 k-points): 18 s on 4 vCPUs (AMD EPYC).", "Our DFT code, r²SCAN single point, 41 runs: from 10 s (18 atoms, 128 k-points) to 60 s (36 atoms, 64 k-points) on 16 vCPUs (AMD EPYC), summing to 24 min.", "Our DFT code, r²SCAN DFPT permittivity and Born charges with their ground state (18 atoms, 64 k-points, 216-point k-mesh for the density and further k-points of its own for the field's response): 81 s on 16 vCPUs (AMD EPYC).", "phonopy, phonon spectrum and thermal properties from given force constants (18 atoms): 2 s on 4 vCPUs (AMD EPYC).", "phonopy, phonon density of states from given force constants (18 atoms): 1 s on 4 vCPUs (AMD EPYC).", "Together these used 6.7 vCPU-hours."]}}